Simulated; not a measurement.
{"film": "amorphous In–Ga–Zn oxide (In:Ga:Zn = 10:1:1)", "defect": "one added F", "series": "Added F atoms in amorphous In–Ga–Zn oxide (In:Ga:Zn = 10:1:1), from site to site", "method": "Plane-wave PAW DFT in our DFT code, at the one k-point (¼, ¼, ¼) and at the film's own fixed lattice. r²SCAN found the structures, with the middle of a smooth cutoff at 330 eV in the searches and then at 540 eV. HSE06, DD-PBE0 and HISS are single points at those structures, at 510 eV. DD-PBE0 has 1/ε∞ = 0.25 of exact exchange, by the film's calculated ε∞, and HISS is a double range-separated hybrid. An even number of electrons was relaxed without spin, and then tested for a lower magnetic state in r²SCAN, but not in the hybrids. \"HSE06, relaxed\" is no single point, but has each structure converged again in HSE06. At each charge DFT relaxed starting structures about the site. Where a first round of those gave a form of the wanted sort, with an even number of electrons, a learned potential proposed more. The lowest form of that sort was taken, which needn't be the lowest in the cell. Where hops were searched, it then settled, step by step, into any lower minimum that it reaches with its charge kept, either over less than 0.2 eV or, if that minimum is no hop away, by a way no higher than its lowest hop. The film wasn't annealed about it. Only the ion F⁻ was searched, between the film's atoms or in the place of an O that it pushes out. The first starts lay within about 3.5 Å of the chosen O, and were followed wherever they relaxed to. A formation energy has the Fermi level at the same method's conduction edge, counts F from ½F₂ at rest, and has Kumagai and Oba's correction for a charge's images. The edges are from a 2×2×2 mesh through Γ. Electrons that spread over more than a quarter of the atoms are the band's, and give no value. Atoms' charges and spins, lengths and harmonic wavenumbers are r²SCAN's, the last with all but the defect's own atoms held. A free energy adds the ideal gases, those atoms' modes and an O₂'s spin states, less the chosen O's three modes for each O of the film that those atoms include or replace, and no other change in the film's vibrations or edges. To see whether the glass itself had relaxed, each of r²SCAN's forms was undone and relaxed, which can miss a gain. A form one hop away wasn't, and may include one. It's the end of a hop that was recorded, and others may end lower. In, Ga and Zn count as bonded to O, F or N within 2.65, 2.35 and 2.5 Å, and to Cl within 0.35 more. Two anions are bonded within 2.1 Å, or 2.3 with Cl. A metal's count of O leaves out an added O₂. Its bond to O is broken or made if it passes that length by 0.15 Å on both sides. Coordinates are in Å from the middle of the defect's anions, or from the O that has most of a lone hole, as are a form's distances to the chosen site and to other forms. The film's change leaves out any atom that is added or taken out, with its bonds.", "film's_making": "The film is modelled by 7 cubic, periodic and stoichiometric cells of 177 atoms, with no surface and no hydrogen of their own. A learned potential cooled each from a melt, at 30 K/ps from 1,900 to 700 K, at no pressure. Most compositions were cooled more slowly, but those like this one then tend to crystallise. 1 more of this film's cells was dropped for beginning to crystallise. r²SCAN relaxed the cells to zero pressure, though a cube keeps a shear stress of about 1 GPa, and aged them: it put a vacancy (neutral, and +2) or a proton at each O, or a hydride beside each metal atom, relaxed, undid that and relaxed again, and kept any form that was over 0.04 eV lower with no O–O or metal–metal bond. A wider search can still find lower ones. A sputtered or ALD film isn't made so, and its structure may differ.", "known_errors": "At 30 sites of ten such defects in three compositions, r²SCAN's search was repeated with up to twice the starts and other random shakes. Of their 55 forms, 51 kept their energy within 0.05 eV. The other four differed by 0.3 to 0.5 eV (20 to 35% of r²SCAN's mean gap), two each way, so a search can miss a lower form. In cells four times as large, relaxed again in r²SCAN at the lower cutoff and with no new search, 55 formation energies moved by 0.13 eV, and 39 levels by 0.12 (root mean squares; both about 9% of that gap). Those of charged added O, of two holes and of two trapped electrons moved by up to 0.5. At the same structures, 16 r²SCAN levels differed in VASP by 0.04 eV, and 47 formation energies by 0.08 (root mean squares; 3 and 6% of that gap).", "lab_check": "No energy or level of this defect in an amorphous film was compared with a measurement, so those and their trends with composition are unchecked. In crystals, the enthalpies of making ZnF₂ and GaF₃ from their metals' oxides and F₂, with O₂ given off, were compared with measured ones, at 298 K and with r²SCAN's harmonic modes. HSE06's were 2.5% off (0.05 eV for each F; a root mean square), within our bar of 0.2 eV, r²SCAN's and DD-PBE0's 3%, and HISS's 6%. HSE06's gap of amorphous InGaZnO₄ is 21% under measured ones, and DD-PBE0's and HISS's are 8 to 9% over.", "cell": {"atoms": "In60 Ga6 Zn6 O105", "side_Å": 13.43, "film's_density_g/cm³": 6.57}, "site": "cell 7, site 116, an O that was chosen at random, apart from its cell's others", "cell's_gap_eV": {"r²SCAN": 1.16, "HSE06": 2.12, "DD-PBE0": 2.81, "HISS": 3.02, "HSE06, relaxed": 2.11}, "calculated_static_permittivity_in_the_correction": 14.6, "charges": [{"charge": "−1", "starting_structures": "45", "it_is": "a fluoride ion", "its_anions": [{"atom": "F", "its_metals_(and_how_many_O_each_has)": "In at 2.26 Å (5 O), In at 2.31 Å (5 O)", "Bader_charge_e": -0.82}], "from_the_chosen_site_Å": 4.73, "film's_change": {"furthest_move": "O by 2.45 Å", "move_over_0.5_Å": "3 O and 2 In", "bonds_broken": "4 In–O", "bonds_made": "3 In–O"}, "atoms_within_3.5_Å_xyz": "F 0.00 0.00 0.00; In -1.17 1.69 -0.95; In -1.46 -0.40 1.74; O -2.40 1.15 0.67; In -0.66 -2.48 -1.21; O 0.00 1.00 -2.68; O -1.66 -2.28 0.61; In 2.79 0.51 0.68; O 2.35 -1.42 1.30; O 2.18 2.17 -0.54; O 1.16 -2.00 -2.15; O -0.53 3.17 0.41; In 1.87 0.09 -2.67; O 1.85 1.50 2.26; O -0.30 -1.56 3.01; O -1.81 -1.46 -2.52; O 3.22 -0.54 -1.18", "its_own_atoms'_wavenumbers_cm⁻¹": [270, 253, 146], "formation_energy_eV": {"r²SCAN": -3.34, "HSE06": -3.44, "DD-PBE0": -3.75, "HISS": -4.21, "HSE06, relaxed": -3.39}, "of_which_the_images'_correction_in_r²SCAN_eV": 0.04, "to_add_for_a_free_energy_eV": {"against": "1 bar of F₂", "100 °C": 0.3}}], "notes": ["HSE06's relaxation of the perfect film moved an atom by 0.6 Å, so its formation energies may include a change of the film's own."], "note_on_the_runs": "A run of rough relaxations has up to four, with the time of all and the steps of the longest.", "run_times": ["rough r²SCAN relaxations of a search, in our DFT code, 13 runs (177 to 178 atoms): 156 to 1,642 s each on 4 vCPUs (AMD EPYC, Intel Xeon).", "relaxations with a learned potential, and not DFT (178 atoms): 10 s on one shared H100.", "r²SCAN relaxation and single point, in our DFT code (178 atoms): 377 s on 8 vCPUs (AMD EPYC 9755).", "single points in HSE06, DD-PBE0, HISS, with the search for lower states, in our DFT code (178 atoms): 40 s on one H100.", "HSE06 relaxation and single point, in our DFT code (178 atoms): 26 s on one H100.", "r²SCAN force constants by finite differences, in our DFT code, 2 runs (177 to 178 atoms): 217 to 385 s each on 8 vCPUs (AMD EPYC, AMD EPYC 9755).", "the molecule F₂ in each method, with its modes, in our DFT code (2 atoms): 194 s on 8 vCPUs (AMD EPYC 9755).", "rough r²SCAN relaxations of a search, in our DFT code (177 atoms): 9 s on one H200.", "r²SCAN relaxation and single point, in our DFT code (177 atoms): 16 s on one H200.", "single points in HSE06, DD-PBE0, HISS, with the search for lower states, in our DFT code (177 atoms): 48 s on one H200.", "HSE06 relaxation and single point, in our DFT code (177 atoms): 28 s on one H200.", "single points in r²SCAN, HSE06, DD-PBE0, HISS, with the search for lower states, in our DFT code (177 atoms): 148 s on one H200.", "single points in HSE06, with the search for lower states, in our DFT code (177 atoms): 44 s on one H200."]}